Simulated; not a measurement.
{"formula": "Cr7C3", "space_group": "Pnma", "property": "relaxed structure and ground state", "method": {"name": "PBE+D3", "program": "dft", "in_general": "The crystal is relaxed with density functional theory in a plane-wave PAW code, using PBE+D3, with spin. That is PBE, a GGA functional, with the D3(BJ) correction for dispersion forces. DFT starts from a learned potential's guess (PET-MAD or PET-OMat) where that lies near the starting structure, and from the starting structure too where the guess goes far. A few collinear magnetic orders are tried wherever a moment survives, and the relaxation keeps the starting symmetry unless such an order lowers it. All this is at 0 K, for perfectly ordered crystals, without zero-point energy, spin–orbit coupling or a Hubbard U."}, "values": {"volume_Å3_per_atom": 9.15, "density_g_per_cm3": 7.26, "formation_energy_eV_per_atom": -0.146, "band_gap_eV": 0.0, "magnetic_order": "none"}, "structure": {"cell": {"a": 4.456, "b": 6.866, "c": 11.964}, "sites": [["Cr", "4c", 0.056, 0.25, 0.1266], ["Cr", "4c", 0.2349, 0.25, 0.7054], ["Cr", "4c", 0.2527, 0.25, 0.9172], ["Cr", "8d", 0.0605, 0.0656, 0.3122], ["Cr", "8d", 0.2492, 0.0666, 0.523], ["C", "4c", 0.4657, 0.25, 0.0621], ["C", "8d", 0.0284, 0.0344, 0.8425]], "relaxed_in": "PBE+D3", "starting_structure": "a measured one from the Crystallography Open Database", "before_relaxation": {"space_group": "Pnma", "cell": {"a": 4.526, "b": 7.01, "c": 12.142}, "sites": [["Cr", "4c", 0.057, 0.25, 0.126], ["Cr", "4c", 0.25, 0.25, 0.706], ["Cr", "4c", 0.261, 0.25, 0.916], ["Cr", "8d", 0.056, 0.064, 0.311], ["Cr", "8d", 0.25, 0.065, 0.521], ["C", "4c", 0.459, 0.25, 0.062], ["C", "8d", 0.028, 0.029, 0.842]]}}, "measured": ["Measured at an unlisted temperature: a = 4.526 Å, b = 7.010 Å and c = 12.142 Å (Annales de Chimie (Paris) 5, 461, 1970; COD 1009019). The relaxed volume is 5.0% smaller. In the measured cell, the relaxed fractional coordinates put every atom within 0.07 Å of its measured place."], "notes_on_the_results": {"notes": ["Relaxed Cr₇C₃: space group Pnma, 40 atoms in the primitive cell, 9.15 Å³ per atom, 7.26 g/cm³", "Neighbours: Cr1 and Cr4 have 3 C at 1.98 to 2.02 Å and 11 Cr at 2.53 to 2.68 Å. Cr2 and Cr5 have 4 C (2 at 2.05 to 2.06 and 2 at 2.39 to 2.47 Å, the nearest two 92 to 146° apart) and 11 Cr at 2.46 to 2.73 Å. Cr3 has 3 C (1 at 1.98 and 2 at 2.00 Å) and 12 Cr at 2.51 to 2.73 Å. C1 and C2 have 8 Cr (6 at 1.98 to 2.06 and 2 at 2.39 to 2.47 Å).", "Formation energy: −0.146 eV per atom, from antiferromagnetic bcc Cr (space group Im-3m) and graphite (space group P6_3/mmc).", "Magnetism: no moments. No lower state came from starting with parallel or opposed spins.", "Band gap (PBE+D3): none, so it is a metal. The density of states at the Fermi level, averaged over about 0.1 eV, is 0.82 per eV per atom."]}, "run_times": {"this_calculation": ["The learned potential PET-OMat, first guess at the structure, which DFT may not use (40 atoms): 16 s on 4 vCPUs (AMD EPYC).", "PBE+D3 single point, 2 runs (40 atoms): 96 s (96 k-points, light settings) and 1.8 min (30 k-points, spin-polarised) on 4 vCPUs (Intel Xeon).", "PBE+D3 single point, 36 runs: from 9 s (40 atoms, 120 k-points, light settings) to 2.9 min (40 atoms, 80 k-points, spin-polarised, light settings) on 16 vCPUs, summing to 23 min.", "PBE+D3 relaxation (40 atoms, 112 k-points, 8 steps): 62 s on 16 vCPUs (AMD EPYC).", "PBE+D3 single point with band energies (40 atoms, 120 k-points, bands at 130 k-points): 45 s on 16 vCPUs (AMD EPYC).", "s-dftd3, D3 dispersion energies at several volumes (40 atoms): 1 s on 4 vCPUs (Intel Xeon).", "Together these used 6.9 vCPU-hours."]}}